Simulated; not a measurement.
{"formula": "Tl3VS4", "space_group": "I-43m", "property": "Seebeck coefficient against doping and temperature", "of": {"carriers": "electrons"}, "method": {"name": "Boltzmann equation at a constant relaxation time, on r²SCAN's bands with spin–orbit coupling and without rVV10", "program": "The DFT code and BoltzTraP2 26.3.1", "known_error": "In our only tests with gaps over 1 eV in r²SCAN, on three oxides and TiCoSb, whose gaps reach 2.2 eV, it fell short of all 14 measured coefficients, typically by a third."}, "notes": ["BoltzTraP2 interpolated the bands from 75 k-points that symmetry leaves distinct, and misses further points near the edges by about 3 meV.", "Each mass is that of one parabolic band with as many electrons and the same conductivity or Seebeck coefficient.", "While one sign of carrier conducts, the coefficient depends on how the relaxation time changes with energy, and not on its length. The second set of values has scattering in proportion to the density of states, which in doped crystals missed measurements by more, nearly always falling short, and sometimes had the wrong sign.", "Doping only moves the Fermi level in the static crystal's bands, which is crude at 10²¹ per cm³. Phonon drag and polarons are left out, and whether the crystal can be so doped or so heated isn't calculated.", "The remaining notes are on the crystal's structure and ground state.", "The gap in r²SCAN+rVV10 is typically 20 to 30% too narrow, by our tests."], "caution": "Some of these results are doubtful; see the notes after them.", "structure": {"cell": {"a": 7.503}, "sites": [["Tl", "6b", 0, 0.5, 0.5], ["V", "2a", 0, 0, 0], ["S", "8c", 0.1657, 0.1657, 0.1657]], "relaxed_in": "r²SCAN+rVV10", "starting_structure": "a measured one from the Crystallography Open Database"}, "values": {"net_doping_per_cm3": [1e+18, 1e+19, 1e+20, 1e+21], "seebeck_coefficient_microvolt_per_K": {"300 K": [-717, -519, -323, -144], "600 K": [-791, -593, -395, -199], "900 K": [-823, -624, -426, -228]}, "seebeck_coefficient_with_scattering_by_density_of_states_microvolt_per_K": {"300 K": [-648, -450, -257, -98], "600 K": [-757, -559, -362, -178], "900 K": [-809, -611, -413, -221]}, "conductivity_over_relaxation_time_1e18_per_ohm_m_s": {"300 K": [0.014, 0.14, 1.4, 12], "600 K": [0.01, 0.1, 1.0, 9.4], "900 K": [0.0084, 0.084, 0.83, 7.9]}, "fermi_level_above_the_conduction_band_bottom_eV": {"300 K": [-0.15, -0.09, -0.03, 0.04], "600 K": [-0.37, -0.25, -0.13, 0.0], "900 K": [-0.6, -0.42, -0.24, -0.05]}, "conductivity_mass_in_electron_masses": {"300 K": [2.0, 2.0, 2.1, 2.4], "600 K": [2.8, 2.8, 2.8, 3.0], "900 K": [3.4, 3.4, 3.4, 3.6]}, "seebeck_mass_in_electron_masses": {"300 K": [5.7, 5.7, 5.7, 5.8], "600 K": [5.0, 5.0, 5.0, 4.8], "900 K": [4.3, 4.3, 4.2, 4.1]}, "highest_power_factor_over_relaxation_time_1e10_W_per_m_K2_s": {"300 K": 25, "600 K": 37, "900 K": 41}, "doping_at_that_power_factor_per_cm3": {"300 K": 8e+20, "600 K": 1e+21, "900 K": 1e+21}, "seebeck_coefficient_at_that_power_factor_microvolt_per_K": {"300 K": -160, "600 K": -199, "900 K": -228}, "gap_of_these_bands_eV": 2.1}, "ground_state": {"method": "r²SCAN+rVV10", "program": "dft", "energy_above_hull_meV_per_atom": 0, "magnetic_order": "none"}, "notes_on_the_results": {"notes": ["The bands have a gap of 2.10 eV, against a gap of 2.12 eV without spin–orbit coupling.", "Within 0.3 eV of their bottom, the conduction bands have minima at N (6 valleys), at H (one valley, 0.10 eV higher), at P (2 valleys, 0.12 eV higher) and at N (6 valleys, 0.25 eV higher). Valleys with a barrier of under 15 meV between them count as one.", "The highest power factor is sought among the dopings of 10¹⁷ to 10²¹ per cm³ that give the coefficient the carriers' own sign, and leave the Fermi level within 0.5 eV of the gap. At 600 and 900 K it is still rising at one of those limits."]}, "run_times": {"this_property": ["r²SCAN single point, 2 runs (8 atoms): 3 s (4×4×4 k-mesh) and 6 s (6×6×6 k-mesh) on 4 vCPUs (AMD EPYC).", "r²SCAN single point with band energies, 2 runs (8 atoms, 4×4×4 k-mesh): 5 s (bands at 16 k-points) and 6 s (bands at 32 k-points) on 4 vCPUs (AMD EPYC).", "r²SCAN+SOC single point with band energies, 2 runs (8 atoms, 4×4×4 k-mesh): 15 s (bands at 11 k-points) and 22 s (bands at 16 k-points) on 4 vCPUs (AMD EPYC).", "r²SCAN+SOC single point with band energies (8 atoms, 4×4×4 k-mesh, bands at 80 k-points): 19 s on 16 vCPUs (AMD EPYC).", "BoltzTraP2, band interpolation and Boltzmann transport (8 atoms, 22 bands, 75 irreducible k-points): 11 s on 4 vCPUs (AMD EPYC).", "BoltzTraP2, band interpolation and search for valleys (8 atoms, 22 bands, 75 irreducible k-points): 4 s on 4 vCPUs (AMD EPYC).", "Together these used 9.9 vCPU-minutes."]}}